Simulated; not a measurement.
{"formula": "Cr4Al13Si4", "space_group": "F-43m", "property": "magnetic moments under pressure", "method": {"name": "r²SCAN, from cells of slightly less and more volume with the shape and atoms relaxed, at 0 K", "program": "dft", "known_error": "In our tests of r²SCAN on three strongly magnetic metals, the net moment's fall with pressure was within 12% of the measured one in two of them, but three times too small in YFe₂, and in 29 crystals whose d ln m/d ln V was 1 or more, another meta-GGA found no magnetic order in half, and typically differed by a factor of two in the rest."}, "notes": ["The remaining notes are on the crystal's structure and ground state.", "r²SCAN puts the magnetic metals Cr, Fe and Co too low in energy beside many of their compounds, so one that has been made can seem unstable, most of all where that element is among its competing phases.", "r²SCAN can give a metal moments that are too large, or that the real one lacks, and can choose the wrong order."], "values": {"log_moment_slope_with_log_volume": 2.0, "hydrostatic_bulk_modulus_GPa": 121}, "structure": {"cell": {"a": 10.839}, "sites": [["Cr", "16e", 0.342, 0.342, 0.342], ["Al", "4a", 0, 0, 0], ["Al", "24f", 0.3095, 0, 0], ["Al", "24g", 0.5584, 0.25, 0.25], ["Si", "16e", 0.1275, 0.1275, 0.1275]], "relaxed_in": "r²SCAN", "starting_structure": "a calculated one from the Materials Project"}, "ground_state": {"method": "r²SCAN", "program": "dft", "energy_above_hull_meV_per_atom": 29, "magnetic_order": "ferromagnetic"}, "notes_on_the_results": {"notes": ["With 2% less and more volume (steps of 0.02 in ln V), and the shape and atoms relaxed, in the same magnetic order, the pressure changes by +2.52 and −2.31 GPa, which is a bulk modulus of 121 GPa.", "The integral of the spin density's size, which is 0.16 μB per atom, changes by −3.86% when squeezed and by +4.13% when stretched, so d ln m/d ln V is 2.00. The net moment changes by −0.042 and +0.043 μB per formula unit."]}, "run_times": {"this_property": ["r²SCAN relaxation in a fixed cell, 3 runs (21 atoms, 7×7×7 k-mesh, spin-polarised): from 17 s (2 steps) to 31 s (4 steps) on 16 vCPUs (AMD EPYC), summing to 75 s."]}}